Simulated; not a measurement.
{"formula": "LaNi4Cu8", "space_group": "I4/mmm", "property": "Bader charges", "method": {"name": "r²SCAN, with Bader's analysis of the density", "program": "our DFT code", "known_error": "In our tests on over 100 crystals, our DFT code's and VASP's mean charges of an element differed by 0.01 e in the median, and by about 0.3 e at most, in perchlorates, where our DFT code's match a calculation with all the electrons."}, "notes": ["Sites are numbered by element in the order of the structure's list, and are given only where an element's atoms differ by 0.05 e or more.", "A Bader charge is not an oxidation state: in a salt it's usually smaller, and in an alloy it also counts how the atoms share the space.", "Our own script averages the atoms' charges, and gives any maximum of the density on a bond between two like atoms of a non-metal or metalloid to those atoms.", "Electrons between the atoms, as in an electride, count as an atom's unless the density has a maximum there."], "structure": {"cell": {"a": 8.362, "c": 4.784}, "sites": [["La", "2a", 0, 0, 0], ["Ni", "8f", 0.25, 0.25, 0.25], ["Cu", "8i", 0.3542, 0, 0], ["Cu", "8j", 0.2669, 0.5, 0]], "relaxed_in": "r²SCAN", "starting_structure": "a calculated one from the Alexandria database"}, "values": {"mean_charges_e": {"La": 1.53, "Ni": -0.24, "Cu": -0.07}, "charges_of_unlike_sites_e": {"Cu1": 0.01, "Cu2": -0.15}, "mean_basin_volumes_Å3": {"La": 19.1, "Ni": 12.1, "Cu": 12.5}}, "ground_state": {"method": "r²SCAN", "program": "our DFT code", "energy_above_hull_meV_per_atom": 40, "magnetic_order": "none"}, "run_times": {"this_property": ["Our DFT code, r²SCAN single point with Bader charges (13 atoms, 648 k-points): 50 s on 4 vCPUs (AMD EPYC)."]}}